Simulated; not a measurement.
{"formula": "MoNi2B4", "space_group": "Immm", "property": "orbital make-up of the electronic states", "method": {"name": "r²SCAN, with Löwdin's projections of the states", "program": "our DFT code", "known_error": "In our tests on 61 crystals, our DFT code and VASP agreed within 0.05 eV on a centre and 1 point on a share nine times in ten, but another choice of orbitals often changes a share by 10 to 60% of itself, and typically moves a centre by 0.1 eV, or by 0.3 for an early metal's d and 0.7 for a metal's p."}, "notes": ["Our DFT code projects the states on free atoms' orbitals, made orthogonal by Löwdin's method, and our own script averages over energy, so counts and shares are approximate.", "A shell's centre is the mean energy of the middle 80% of its filled states, over all its element's atoms, and its marks are the means around their 10% and 90% points. Its count includes its share of the bonds, so a formally empty shell has one too.", "Energies are from the Fermi level, and states are counted down to −12 eV, or −17 for Mo 4d and B 2p. A shell may have gaps between its marks, so its centre is a mean and needn't be a level. Weight in a distant band can pull a mark far out, and the centre too.", "Densities of states are of both spins, and are converged to about 5%, except beside narrow peaks and in dips. Those at the Fermi level are averaged over about 0.1 eV, so beside a steep edge they take in its tail.", "The rest of the states lies in shells that aren't named, such as most elements' outer s, or in no orbital, as between the atoms. Most metals' empty p shells aren't projected on, so their neighbours' counts and shares take in part of that weight."], "structure": {"cell": {"a": 3.017, "b": 3.079, "c": 12.545}, "sites": [["Mo", "2a", 0, 0, 0], ["Ni", "4j", 0.5, 0, 0.1874], ["B", "4i", 0, 0, 0.4259], ["B", "4j", 0.5, 0, 0.3526]], "relaxed_in": "r²SCAN", "starting_structure": "a calculated one from the Alexandria database"}, "values": {"filled_shells": {"Mo 4d": {"electrons_per_atom": 5.1, "centre_eV": -4.64, "lower_mark_eV": -10.0, "upper_mark_eV": -0.9}, "Ni 3d": {"electrons_per_atom": 8.7, "centre_eV": -2.91, "lower_mark_eV": -5.3, "upper_mark_eV": -1.2}, "B 2p": {"electrons_per_atom": 2.6, "centre_eV": -6.2, "lower_mark_eV": -10.8, "upper_mark_eV": -2.6}}, "states_at_the_fermi_level_per_eV_per_atom": 0.41, "mean_states_per_eV_per_atom_in_ranges_from_the_fermi_level": {"−1.5 to 0 eV": 0.33, "−0.3 to 0 eV": 0.55, "0 to 0.3 eV": 0.26, "0 to 1.5 eV": 0.41}, "shares_at_the_fermi_level_percent": {"Ni 3d": 47, "Mo 4d": 26, "B 2p": 22, "the rest": 5}, "states_at_the_fermi_level_per_eV_per_atom_of_its_element": {"Mo 4d": 0.75, "Ni 3d": 0.68, "B 2p": 0.16}}, "ground_state": {"method": "r²SCAN", "program": "our DFT code", "energy_above_hull_meV_per_atom": 49, "magnetic_order": "none"}, "notes_on_the_results": {"notes": ["Within 1.5 eV of the Fermi level the density of states, per eV and atom and averaged over about 0.1 eV, is highest (0.60) at −0.15 eV. It stays above half of that from −0.58 to +0.08 eV. Within 1.5 eV of the Fermi level it is lowest (0.22) at −1.05 eV."]}, "run_times": {"this_property": ["Our DFT code, r²SCAN single point with density of states (7 atoms, 12×12×12 k-mesh, 22×22×22 k-mesh for the density of states): 21 s on 16 vCPUs (AMD EPYC)."]}}